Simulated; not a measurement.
{"material": "amorphous Fe₆₆Nb₂₀B₁₄", "nominal_atomic_percent": {"B": 14.0, "Fe": 66.0, "Nb": 20.0}, "how_its_cells_were_made": "The learned potential PET-OMat-S 1.0 cooled 4 melts of about 100 atoms (starting temperature 3000 to 3300 K) at 82 to 91 K/ps, with its pressure corrected to DFT's, to 45% of their starting temperature, and then to 300 K in a few ps. VASP, in r²SCAN at one k-point, with collinear spin from a ferromagnetic start, then relaxed each glass's atoms and volume at 0 K. So fast a quench leaves more disorder than a real glass has, and the composition may really crystallise or unmix.", "cell": "Number 1 of 4. One cell's values scatter about the glass's.", "atoms_in_the_cell": {"B": 14, "Fe": 66, "Nb": 20}, "structure": {"method": "A learned potential's quench, relaxed in r²SCAN by VASP.", "cubic_cell_side_angstrom": 10.708, "positions_angstrom": {"B": [[4.54, 8.65, 2.16], [4.61, 4.33, 0.68], [0.38, 10.58, 5.64], [6.82, 1.09, 1.11], [5.93, 2.87, 7.34], [2.15, 6.12, 0.28], [3.27, 0.51, 6.6], [8.56, 5.58, 7.68], [4.18, 8.14, 5.82], [0.2, 8.37, 2.09], [10.66, 5.19, 3.59], [7.86, 6.39, 0.98], [5.14, 5.77, 3.68], [8.32, 8.88, 6.23]], "Fe": [[6.14, 7.58, 1.4], [10.59, 4.08, 1.74], [5.19, 4.77, 7.93], [7.08, 7.05, 3.52], [5.77, 1.17, 3.04], [9.47, 10.37, 6.96], [6.74, 6.47, 8.01], [6.19, 5.51, 10.35], [1.81, 10.44, 1.79], [6.37, 9.48, 3.3], [8.81, 5.51, 2.76], [7.77, 7.93, 10.2], [6.22, 2.27, 5.21], [1.44, 1.74, 0.07], [4.72, 10.4, 9.49], [6.41, 5.15, 1.97], [2.89, 0.95, 8.62], [10.17, 7.28, 3.59], [7.92, 10.31, 10.61], [1.9, 3.35, 8.92], [4.94, 10.3, 5.28], [1.47, 9.87, 7.49], [0.65, 5.44, 9.91], [3.59, 5.38, 9.7], [7.31, 4.27, 6.55], [0.62, 5.67, 5.43], [3.67, 1.61, 4.77], [8.67, 7.73, 7.81], [1.83, 10.12, 9.92], [2.39, 3.96, 0.88], [8.58, 9.02, 4.26], [9.31, 0.94, 9.06], [2.56, 1.95, 2.6], [10.33, 3.26, 10.04], [8.02, 1.8, 7.06], [3.97, 9.38, 7.49], [6.59, 1.32, 9.63], [8.93, 5.91, 9.6], [8.7, 1.9, 0.5], [8.44, 4.39, 0.64], [3.55, 9.13, 0.54], [5.9, 9.92, 0.99], [4.33, 6.9, 7.46], [9.5, 0.94, 4.79], [1.14, 6.18, 2.14], [2.33, 5.26, 7.49], [9.94, 6.92, 0.8], [2.24, 7.54, 6.56], [3.57, 2.55, 7.08], [1.43, 8.06, 0.54], [7.31, 0.08, 5.32], [1.66, 3.97, 3.49], [0.07, 6.57, 7.76], [4.76, 7.89, 3.91], [1.75, 3.55, 5.88], [6.89, 4.63, 4.28], [8.47, 8.48, 1.88], [5.38, 0.89, 7.34], [6.28, 3.04, 0.73], [2.31, 8.31, 2.82], [8.24, 0.18, 2.52], [3.93, 10.41, 2.91], [5.72, 6.33, 5.65], [6.36, 8.48, 5.89], [10.7, 9.86, 3.51], [1.24, 1.48, 4.69]], "Nb": [[7.63, 3.61, 9.02], [2.31, 7.61, 9.04], [10.59, 1.67, 2.47], [0.56, 1.56, 7.34], [10.2, 8.81, 9.19], [7.14, 9.82, 8.1], [3.91, 6.33, 1.65], [10.28, 10.27, 0.71], [4.6, 2.95, 9.44], [10.24, 4.12, 7.48], [8.54, 6.39, 5.56], [5.19, 7.84, 9.69], [4.52, 4.21, 5.56], [10.68, 8.31, 5.88], [4.11, 1.21, 0.74], [2.46, 9.67, 4.99], [9.54, 3.49, 4.89], [4.55, 3.58, 2.88], [2.91, 6.35, 4.52], [7.75, 2.79, 2.81]]}}, "density": {"method": "The volume that VASP's r²SCAN gave after the learned potential's quench.", "known_error": "Against 31 measured amorphous metals it was 3% high on average, and its root-mean-square error in a change was 9%.", "g_per_cm3": 7.7}}